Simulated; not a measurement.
{"formula": "RbRhIO6", "space_group": "P312", "property": "band gap", "method": {"name": "HSE06, without phonons or spin–orbit coupling", "program": "dft", "known_error": "In our one test on a magnet of a 4d or 5d metal HSE06's gap was about 2 eV wider than the measured one, and in 44 magnetic insulators of 3d metals it missed by 0.7 eV on average."}, "notes": ["The least direct gap is taken within one spin.", "Spin–orbit coupling, which is left out, may change this gap.", "An atomic sphere holds only a third to three quarters of a 4d or 5d ion's spin.", "The remaining notes are on the crystal's structure and ground state.", "The magnetic orders were compared without spin–orbit coupling, which is strong on Rh, and can change which is lowest.", "r²SCAN can choose the wrong magnetic order, or give one to a crystal that really has none."], "caution": "The crystal's structure or ground state is in some doubt; see the notes after the results.", "values": {"band_gap_eV": 1.84, "gap_type": "indirect", "valence_top_at": "M", "conduction_bottom_at": "Γ", "least_direct_gap_eV": 1.89, "least_direct_gap_at": "M", "band_gap_with_spin_orbit_eV": null, "sizes_of_the_largest_moments_within_atomic_spheres_μB": {"Rh": 0.53, "O": 0.13}}, "structure": {"cell": {"a": 5.174, "c": 6.39}, "sites": [["Rb", "1a", 0, 0, 0], ["Rh", "1d", "1/3", "2/3", 0.5], ["I", "1f", "2/3", "1/3", 0.5], ["O", "6l", 0.3831, 0.0116, 0.6689]], "relaxed_in": "r²SCAN", "starting_structure": "a calculated one from the Open Quantum Materials Database"}, "ground_state": {"method": "r²SCAN", "program": "dft", "energy_above_hull_meV_per_atom": 52, "band_gap_eV": 0.41, "band_gap_with_spin_orbit_eV": 0.4, "magnetic_order": "ferromagnetic", "kind_of_order_is_decided_in_this_method": false}, "notes_on_the_results": {"notes": ["Both edges belong to the minority spin.", "HSE06 with spin–orbit coupling isn't set up here for magnets. The change that the coupling makes in r²SCAN would leave a gap of 1.84 eV, but what it does to this partly filled shell there needn't hold in HSE06.", "The remaining notes are on the crystal's structure and ground state.", "The magnetic order is undecided, since the lowest states are too close to rank with confidence.", "A distortion to a lower symmetry strains the crystal by up to 1.7% and shifts atoms by up to 0.06 Å, which is averaged out in the structure that is given."]}, "run_times": {"this_property": ["HSE06 single point with band energies (9 atoms, 48 k-points, bands at 3 k-points, spin-polarised): 26 s on 16 vCPUs (Intel Xeon)."]}}